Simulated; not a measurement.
{"formula": "MnRuP", "space_group": "P-62m", "property": "electric field gradients and quadrupole couplings", "method": {"name": "r²SCAN", "program": "dft", "known_error": "In our tests on 74 crystals, none a known magnet or with a U, 83 quadrupole couplings lay typically 10% from the measured ones, but small ones can be far off, and in four salts with nearly degenerate d orbitals Fe's Mössbauer splittings were mostly 1.6 to 3 times too large."}, "notes": ["The gradients are for atoms at rest. Vzz is the tensor's principal value of largest size. A coupling is the size of eQVzz/h, for the isotope's tabulated quadrupole moment Q (Stone, IAEA, INDC(NDS)-0833, 2021). A site's number counts its element's sites in the structure's order.", "The gradients are those of the magnetic state, whose order, uneven filling of the orbitals or slight distortion can give a site a gradient or an asymmetry that the structure's symmetry forbids. Where it makes a site's atoms differ, the largest is given. An NQR line leaves out the hyperfine field of that order, which would split it.", "The remaining notes are on the crystal's structure and ground state.", "r²SCAN can give a metal moments that are too large, or that the real one lacks, and can choose the wrong order.", "r²SCAN's large moments on Mn made several metals' volumes over 5% too large in our tests."], "caution": "Some of these results are doubtful; see the notes after them.", "structure": {"cell": {"a": 6.293, "c": 3.506}, "sites": [["Mn", "3f", 0.4029, 0, 0], ["Ru", "3g", 0.7416, 0, 0.5], ["P", "1a", 0, 0, 0], ["P", "2d", "1/3", "2/3", 0.5]], "relaxed_in": "r²SCAN", "starting_structure": "a calculated one from the Open Quantum Materials Database"}, "values": {"sites": {"Mn": {"Vzz_1e21_V_per_m2": -2.56, "asymmetry": 0.63, "Vzz_axis": "at right angles to c (towards a neighbouring P)", "isotope": "55Mn", "quadrupole_coupling_size_MHz": 20.4, "highest_NQR_line_MHz": 5.74}, "Ru": {"Vzz_1e21_V_per_m2": 1.22, "asymmetry": 0.8, "isotope": "101Ru", "quadrupole_coupling_size_MHz": 13.6, "highest_NQR_line_MHz": 3.7}, "P1": {"Vzz_1e21_V_per_m2": -2.68, "asymmetry": 0.0}, "P2": {"Vzz_1e21_V_per_m2": 2.14, "asymmetry": 0.0}}}, "ground_state": {"method": "r²SCAN", "program": "dft", "energy_above_hull_meV_per_atom": 14, "magnetic_order": "ferromagnetic"}, "notes_on_the_results": {"notes": ["By Löwdin's projections, Mn's d orbitals hold 5.58 electrons, and dxy + dx²−y² − (dxz + dyz)/2 − dz² is −0.04, with z along the axis of Vzz. These counts move charge from anions to cations, so they compare only between sites with like neighbours, and to about 0.03 electron. A positive imbalance makes Vzz more positive, but uneven p orbitals, which aren't counted, often outweigh it.", "At Ru, P1 and P2, a coarser mesh of k-points may change the gradient by up to a quarter, or by 0.04 × 10²¹ V/m² where it is small.", "Where the asymmetry is near 1, Vzz's sign and axis say little.", "The remaining notes are on the crystal's structure and ground state.", "The crystal lies 14 meV per atom above another structure of this formula, one built by analogy with a form of MnFeP, in space group Pnma."]}, "run_times": {"this_property": ["r²SCAN single point with electric field gradients, 2 runs (9 atoms, spin-polarised): 38 s (1,800 k-points) and 64 s (3,887 k-points) on 16 vCPUs (AMD EPYC).", "r²SCAN single point (9 atoms, 896 k-points, spin-polarised): 2.3 min on 4 vCPUs (Intel Xeon).", "Together these used 36 vCPU-minutes."]}}